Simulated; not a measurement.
{"formula": "Sc3ZnN", "space_group": "Pm-3m", "property": "surface energy and work function", "of": {"face": "(1 1 0)", "termination": "half a plane of Sc, with ScZnN at 1.55 Å beneath it as cut"}, "method": {"name": "r²SCAN on a slab", "program": "dft", "known_error": "In our r²SCAN tests, work functions were 0.2 eV too low on average and up to 0.7 (37 faces of 16 crystals), and five elements' mean surface energies within 21% of measurement; compounds' are untested."}, "notes": ["The surface stress is rough: in our test on one face of a metal, it went from 0.8 to 1.9 N/m with the mesh and the thickness.", "The cut leaves half of one plane on each side, and a face that ends in a whole plane can have very different values.", "The cut breaks 29.4 Sc–Sc (3.10 Å), 22.0 Sc–Zn (3.10 Å) and 7.3 Sc–N (2.19 Å) bonds per nm², for the two new faces together.", "The slab is bare and stoichiometric. A learned potential (PET-OMat) chose its cut and starting positions, from which r²SCAN relaxed it. A reconstruction may have been missed, and no other thickness was tried."], "caution": "The crystal's structure or ground state is in some doubt; see the notes after the results.", "structure": {"cell": {"a": 4.387}, "sites": [["Sc", "3c", 0, 0.5, 0.5], ["Zn", "1a", 0, 0, 0], ["N", "1b", 0.5, 0.5, 0.5]], "relaxed_in": "r²SCAN", "starting_structure": "a calculated one, made by putting other elements into a structure from the Materials Project or the Crystallography Open Database and relaxing it with the learned potential PET-OMat", "slab": {"atoms": 25, "thickness_A": 15.5, "surface_cell": {"a": 4.39, "b": 6.2, "gamma": 90.0}}}, "values": {"surface_energy_J_per_m2": 1.72, "work_function_eV": 2.64, "tensile_surface_stress_averaged_over_directions_N_per_m": 1.4, "outer_atoms_move_out_from_slab_middle_A": {"Sc": -0.46}}, "ground_state": {"method": "r²SCAN", "program": "dft", "energy_above_hull_meV_per_atom": 11, "magnetic_order": "none"}, "notes_on_the_results": {"notes": ["The remaining notes are on the crystal's structure and ground state.", "The crystal lies 11 meV per atom above another structure of this formula, one from OQMD in space group R-3c."]}, "run_times": {"this_property": ["The learned potential PET-OMat, first guess at the structure, which DFT may not use (5 atoms): 8 s on 4 vCPUs (Intel Xeon).", "The learned potential PET-OMat, screening and relaxations of candidate slabs, 3 runs (at most 112 atoms): from 38 s (1 face) to 2.5 min (7 faces) on 16 vCPUs, summing to 4.2 min.", "r²SCAN relaxation in a fixed cell (20 atoms, 81 k-points, cell with vacuum, 5 steps): 1.8 min on 4 vCPUs (Intel Xeon Platinum 8488C).", "r²SCAN relaxation in a fixed cell, 3 runs (cell with vacuum): from 25 s (25 atoms, 54 k-points, 5 steps) to 3.3 min (60 atoms, 24 k-points, 8 steps) on 16 vCPUs, summing to 4.2 min.", "r²SCAN single point, 4 runs: from 22 s (5 atoms, 2,535 k-points) to 69 s (20 atoms, 169 k-points, cell with vacuum) on 4 vCPUs (Intel Xeon), summing to 3.0 min.", "r²SCAN single point, 4 runs: from 35 s (30 atoms, 81 k-points, cell with vacuum) to 2.4 min (60 atoms, 54 k-points, cell with vacuum) on 16 vCPUs (Intel Xeon), summing to 4.8 min.", "Together these used 3.8 vCPU-hours.", "These runs were for 4 cuts of its faces together."]}}